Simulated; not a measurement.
{"formula": "BaSr3Nb4O12", "space_group": "P4/mmm", "property": "optical response and colour of a metal", "method": {"name": "r²SCAN", "program": "dft", "known_error": "In our tests on 21 metals, its reflectance near 633 nm missed the measured one by 4 percentage points in the median, but by 19 to 28 in copper, TiN and AuAl₂, and in an earlier test by 38 in VN."}, "notes": ["The spectrum is that of independent particles, without local fields or spin–orbit coupling. The free electrons' damping isn't calculated, but taken as 0.1 eV. The transitions between bands are smeared by 0.1 eV, and their lifetimes, which would smooth peaks and dips, are left out.", "A reflectance is a flat surface's at normal incidence, and the colour is that of its mirror reflection in daylight. They and ε are means over polarisations. The film is free-standing and has that mean ε, and the sunlight is AM1.5G. The sphere is far smaller than the wavelength, and a value for a range is a mean over photon energy. The dip is the lowest clear local minimum from 390 to 750 nm, and its place is only rough.", "Correlation, which makes the electrons of a narrow d band heavier, is left out, so the real plasma energies are probably lower.", "The lowest plasmon is taken as the first energy at which ε₁ rises through zero with an ε₂ under 2, or under 5 if that zero is sharp. The strongest peak of energy loss can lie far higher."], "structure": {"cell": {"a": 5.73, "c": 8.111}, "sites": [["Ba", "1a", 0, 0, 0], ["Sr", "1b", 0, 0, 0.5], ["Sr", "1c", 0.5, 0.5, 0], ["Sr", "1d", 0.5, 0.5, 0.5], ["Nb", "4i", 0, 0.5, 0.2518], ["O", "2e", 0, 0.5, 0.5], ["O", "2f", 0, 0.5, 0], ["O", "8r", 0.2519, 0.2519, 0.2536]], "relaxed_in": "r²SCAN", "starting_structure": "a guess, made by putting other elements into another crystal's structure, and relaxing or resizing it with learned potentials"}, "values": {"unscreened_plasma_energy_of_free_electrons_eV": 4.73, "polarisation_of_plasmon_and_onset": "none, as they are those of the mean ε", "lowest_plasmon_eV": 2.21, "interband_onset_eV": null, "width_of_clear_window_above_plasmon_eV": 0.53, "reflectance_percent": {"450 nm": 6, "550 nm": 12, "633 nm": 82, "650 nm": 84}, "permittivity_at_633_nm": {"ε1": -1.5, "ε2": 0.31}, "dip_in_reflectance": {"wavelength_nm": 510, "reflectance_percent": 0}, "interband_ε2": {"0.5 eV": 1.3, "0.75 eV": 0.37, "1 eV": 0.15, "1.25 eV": 0.07, "1.5 eV": 0.03, "2 eV": 0.01, "3 eV": 0.67, "5 eV": 1.5}, "plasmonic_quality_−ε1/ε2_at_633_nm": 4.8, "colour_CIELAB": {"L*": 63, "a*": 55, "b*": 63, "C*": 83}, "sunlight_absorbed_by_an_opaque_piece_percent": 35, "daylight_through_a_10_nm_film_percent": 97, "width_of_hyperbolic_range_eV": 0.0, "absorption_of_a_small_sphere_in_water_um2_per_um3": {"400 to 700 nm": 12, "700 to 1350 nm": 52}, "mean_interband_ε2_from_800_to_2500_nm": 0.27}, "ground_state": {"method": "r²SCAN", "program": "dft", "energy_above_hull_meV_per_atom": 3, "magnetic_order": "none"}, "notes_on_the_results": {"notes": ["The free electrons' plasma energy is 4.73 eV (4.7 across c and 4.8 along c). With the transitions between bands, the lowest plasmon lies at 2.21 eV, where the mean ε₁ rises through zero and ε₂, with the free electrons' part, is 0.21.", "Up to 8 eV, the mean ε₂ of the transitions between bands has local peaks of 1.1 at 2.8 eV and 6.8 at 6.2 eV. It is already over 1 at 0.3 eV, the lowest energy that is looked at, so no onset is given. But it falls under 1 higher up. Counting only energies below 5 eV, it stays there longest from 0.55 eV, and that stretch ends at 2.74 eV. It stays under 1 from the plasmon up to 2.74 eV, which is a clear window of 0.53 eV.", "Between 0.5 and 5 eV, a small sphere of it in water absorbs with its most prominent peak at 1.71 eV, where its cross-section for each volume is 387 μm² per μm³ and ε is −3.5 + 0.46i. The sphere's plasmon needs ε₁ near −3.5 and a small ε₂.", "The remaining notes are on the crystal's structure and ground state.", "The crystal's relaxation began in space group Amm2 with 20 atoms in the primitive cell, and ended within 0.03 Å of the higher symmetry of space group P4/mmm."]}, "run_times": {"this_property": ["r²SCAN single point with independent-particle optics (20 atoms, 216 k-points, 208 bands, k·p interpolation between the k-points): 81 s on 16 vCPUs (AMD EPYC)."]}}